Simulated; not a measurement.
{"formula": "Rb2TlUCl8", "space_group": "P2/m", "property": "band gap", "method": {"name": "HSE06, without phonons or spin–orbit coupling", "program": "dft", "known_error": "We have no test on such magnets, and in our tests on four magnetic dioxides of actinides HSE06 missed the measured gap by 0.3 eV on average."}, "notes": ["The least direct gap is taken within one spin.", "Spin–orbit coupling, which is left out, may narrow this gap.", "In our tests on 202 insulators with thallium, it took 0.15 eV off the gap in the median, and up to 1.0.", "Coordinates of k are in the reciprocal axes of the conventional cell.", "The remaining notes are on the crystal's structure and ground state.", "The ground state's moments on uranium are the spins alone, without the orbital moments that spin–orbit coupling brings. The real moments on uranium, and their order, may be quite different, or they may vanish.", "r²SCAN+U can choose the wrong magnetic order, or give one to a crystal that really has none."], "caution": "The crystal's structure or ground state is in some doubt; see the notes after the results.", "values": {"band_gap_eV": 1.4, "gap_type": "indirect, but nearly direct", "valence_top_at": "zone-boundary point k = (0.5, 0.5, 0)", "conduction_bottom_at": "zone-boundary point k = (0, 0, 0.5)", "least_direct_gap_eV": 1.41, "least_direct_gap_at": "zone-boundary point k = (0.5, 0.5, 0)", "band_gap_with_spin_orbit_eV": null, "sizes_of_the_largest_moments_within_atomic_spheres_μB": {"U": 1.07}}, "structure": {"cell": {"a": 6.078, "b": 9.667, "c": 7.835, "beta": 90.01}, "sites": [["Rb", "2i", 0, 0.2381, 0], ["Tl", "1g", 0.5, 0, 0.5], ["U", "1h", 0.5, 0.5, 0.5], ["Cl", "2m", 0.1444, 0, 0.2391], ["Cl", "2n", 0.275, 0.5, 0.2232], ["Cl", "4o", 0.2591, 0.312, 0.6235]], "relaxed_in": "r²SCAN+U (U = 1 eV on uranium)", "starting_structure": "a calculated one from the Alexandria database"}, "ground_state": {"method": "r²SCAN+U", "program": "dft", "energy_above_hull_meV_per_atom": 102, "band_gap_eV": 0.5, "band_gap_with_spin_orbit_eV": 0.37, "magnetic_order": "ferromagnetic", "kind_of_order_is_decided_in_this_method": false}, "notes_on_the_results": {"notes": ["Both edges belong to the majority spin.", "HSE06 with spin–orbit coupling isn't set up here for magnets. The change that the coupling makes in r²SCAN+U would leave a gap of 1.27 eV, but what it does to this partly filled shell there needn't hold in HSE06.", "The remaining notes are on the crystal's structure and ground state.", "The crystal's relaxation moved far from the starting structure.", "The magnetic order is undecided, since the lowest states are too close to rank with confidence."]}, "run_times": {"this_property": ["HSE06 single point with band energies (12 atoms, 24 k-points, bands at 4 k-points, spin-polarised): 7.2 min on 16 vCPUs (Intel Xeon).", "HSE06 single point with band energies (12 atoms, 24 k-points, bands at 4 k-points, spin-polarised): 99 s on 32 vCPUs (AMD EPYC).", "PBEsol+U single point, 2 runs (12 atoms, 8 k-points, spin-polarised): 6 to 8 s each on 4 vCPUs (AMD EPYC).", "PBEsol+U search for the lowest filling of the orbitals (12 atoms, 8 k-points, spin-polarised, light settings): 74 s on 4 vCPUs (AMD EPYC).", "Together these used 2.9 vCPU-hours."]}}